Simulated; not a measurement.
{"formula": "CsEuSiS4", "space_group": "P2_12_12_1", "property": "refractive index and optical absorption", "method": {"name": "r²SCAN+rVV10 by independent particles, moved to HSE06's gap, without excitons, local fields, phonons or spin–orbit coupling", "program": "dft"}, "notes": ["The remaining notes are on the crystal's structure and ground state.", "r²SCAN puts Eu's filled 4f levels too high, which narrows the gap of a compound of divalent Eu or closes it, and its volume can be 5% too small. It also binds trivalent Eu too weakly, by about 0.6 eV for each Eu atom beyond its usual error, in our test against measurement.", "Beside the open 4f shell of trivalent Ce, Eu or Yb, the gap in r²SCAN+rVV10 usually opens at the 4f levels, and was 4 to 8 times too narrow in our tests on five oxides.", "r²SCAN+rVV10 can choose the wrong magnetic order, or give one to a crystal that really has none."], "caution": "Some of these results are doubtful; see the notes after them.", "structure": {"cell": {"a": 6.466, "b": 6.761, "c": 17.56}, "sites": [["Cs", "4a", -0.0094, 0.0098, 0.0324], ["Eu", "4a", 0.2118, 0.529, 0.7254], ["Si", "4a", 0.2152, 0.0192, 0.3357], ["S", "4a", 0.0432, 0.5169, 0.0915], ["S", "4a", 0.0674, 0.7514, 0.8569], ["S", "4a", 0.1116, 0.2467, 0.8468], ["S", "4a", 0.113, 0.0689, 0.2223]], "relaxed_in": "r²SCAN+rVV10", "starting_structure": "a measured one from the Crystallography Open Database"}, "values": {"refractive_index_at_589_nm": null, "onset_of_direct_absorption_at_1_per_μm_eV": null}, "ground_state": {"method": "r²SCAN+rVV10", "program": "dft", "energy_above_hull_meV_per_atom": 0, "magnetic_order": "ferromagnetic", "kind_of_order_is_decided_in_this_method": false}, "notes_on_the_results": {"notes": ["The unshifted direct gap is under 0.15 eV. The dipoles grow as one over that gap, and a shift doesn't shrink them, so the absorption near the edge can be far too high. So none of the figures in these notes is given as a value.", "Optical spectrum by independent particles, in the DFT code with r²SCAN+rVV10, without excitons, local fields, phonons or spin–orbit coupling. Every transition is moved up by 0.99 eV, which makes the least direct gap 1.11 eV, as in HSE06. That is also its band gap, to within 0.02 eV.", "The transition across r²SCAN+rVV10's least direct gap, at Γ, is forbidden or nearly so: its Kane energy 2|p|²/m is under 0.01 eV. No transition at that point up to 3.0 eV higher has a mean Kane energy of 1 eV.", "Averaged over polarisations, absorption reaches 1 per μm (10⁴ cm⁻¹) at 1.12 eV, which is 0.02 eV above the band gap of 1.10 eV, and 10 per μm at 1.38 eV. At 589 nm (2.10 eV) it is 14 per μm.", "Some polarisation reaches 1 per μm at 1.11 eV, and at 1.23 eV all of them do, a spread of 0.13 eV. By axis, it is first reached at 1.21 eV along a, 1.11 eV along b and 1.23 eV along c.", "Up to 8 eV, the mean ε₂ has a peak of 5.5 at 1.5 eV.", "With the ions held, the mean permittivity is 5.83 in the static limit, for a long-wave index of 2.41 and a birefringence of 0.358. At 589 nm the mean refractive index is 1.73 (1.47 along a, 1.87 along b and 1.91 along c), with a birefringence of 0.434. That photon's energy lies above the direct gap, so the index there is the real part of a complex one, and can change fast with the wavelength. The mean index doesn't rise from 656 nm to 486, where it is 2.01 and 1.75, so it has no Abbe number.", "Sunlight (AM1.5G) offers 44.2 mA/cm² above the band gap of 1.10 eV, of which a film 500 nm thick on a mirror, with no reflection at its front, absorbs 42.5. With only the radiative loss of a perfect absorber with that gap, the film's efficiency would be 31.6%.", "The shift exceeds the gap that it corrects, so the strength of the absorption near the edge is uncertain. In a magnet one shift for all transitions is crude, and those within an ion's own shell, which colour many such crystals, are missing. r²SCAN+rVV10 misplaces the f levels of Eu, so the transitions from or to them are unreliable.", "The remaining notes are on the crystal's structure and ground state.", "Learned potentials relaxed some other structures of this formula and put them higher, and DFT didn't calculate them, so one may still be lower.", "Its Eu has a moment of about 6 μB, which marks it as trivalent, or nearly so. The real trivalent ion has no moment in its ground state, since its orbital moment, which is left out here, cancels its spin. r²SCAN+rVV10 also puts its one empty majority-spin 4f level at or just above the Fermi level, which closes any real gap or makes it far too narrow.", "The magnetic order is undecided, since the lowest states are too close to rank with confidence."], "on_the_method": {"known_error": "Our tests don't cover a spectrum that fails its checks."}}, "run_times": {"this_property": ["HSE06 single point with band energies (28 atoms, 12 k-points, bands at 7 k-points, spin-polarised): 2.2 min on 32 vCPUs (AMD EPYC).", "r²SCAN+rVV10 single point with independent-particle optics, 2 runs (28 atoms, 64 k-points, spin-polarised): 4.1 min (1 k-point for the optics, 84 empty bands) and 53 min (185 empty bands) on 16 vCPUs (AMD EPYC).", "Together these used 16 vCPU-hours."]}}